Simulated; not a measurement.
{"step": "SiCl2* → SiCl* + Cl*", "face": "Mo(111)", "about": "Part of a network of reactions for the thermal atomic layer deposition of Mo on itself. The slab was cut from the crystal at rev-vdW-DF2's lattice (a = 3.149 Å), and is 9.7 Å thick, with its lowest 50% of atoms held. In rev-vdW-DF2 its surface energy is 8% above that of the lowest face that was tried, (110). In rev-vdW-DF2's tests of this slab with Cl, CO and an adatom, a finer k-mesh than the energies' moved an energy of adsorption by up to 0.03 eV (1.5%), a wider cell (where the site was the same) by 0.010 eV (0.6%), and more held layers by 0.06 eV (3.7%), where the percentages are of those energies' mean size.", "method": "Plane-wave PAW DFT in our DFT code. rev-vdW-DF2 made the structures and vibrations, from starts that learned potentials proposed, and r²SCAN+rVV10, optB88-vdW and RPBE are single points on those structures. optB88-vdW is close kin to rev-vdW-DF2, so their agreement shows little, and RPBE has no dispersion, so it binds large fragments too weakly. A star marks what is adsorbed. Each fragment is alone in its cell on a clean face, where a film that grows is crowded and rough. Energies are electronic, with no zero-point energy unless they say so. The slab is Mo84, with its lowest 42 atoms held, in a cell of 1.20 nm² by 25 Å, with a dipole correction. Its k-mesh is 2×2 shifted for structures and 3×3 shifted for energies, which are extrapolated from a Gaussian smearing of 0.2 eV. Each energy had a search for lower electronic states. rev-vdW-DF2's also tested for a magnet, and the other methods have spin only where it found one. Wavenumbers are with the slab held still, so by the reduced mass the stretch of a bond to one of its atoms is too low, by up to about half where that atom is much the lighter. Reactants and products are each at their lowest found, and apart, from runs that aren't among those timed here. Free molecules and solids were relaxed in rev-vdW-DF2 too, in cells and meshes of their own, and each method has one cutoff for them and the slab. Atoms count as bonded within 1.22 times the sum of their covalent radii plus 0.1 Å, and hollows of different stacking aren't told apart.", "search": "The learned potential PET-MAD began 18 scans and 40 guesses with the bonds half made, and refined the lowest, which it also tried at 24 other places. Another learned potential climbed from 32 copies of the lowest tops. DFT tried 2 of the lowest paths, and a lower one may exist. Moves between sites and conformers are taken to be faster than the step. One calculator jumped between all these structures, which is the likely cause of any warning on its trajectory's energy.", "known_errors": ["Against 15 barriers of small molecules on Ru, Rh, Ir and NiAl, derived from measurements (three are those of functionals that match molecular beams, one of them RPBE), the mean absolute error was 0.41 eV (46% of the mean size) in rev-vdW-DF2, 0.50 (55%) in r²SCAN+rVV10, 0.35 (39%) in optB88-vdW and 0.16 (18%) in RPBE. On average rev-vdW-DF2 put the 7 from the gas 0.56 eV (77%) too low, the 5 splittings on the surface 0.29 eV (31%) too low and the 3 recombinations 0.28 eV (22%) too high. In rev-vdW-DF2, 29 differences between them of over 0.2 eV (0.87 on average) were 58% off, and 86% had the right sign. So rev-vdW-DF2 missed our pass mark (0.2 eV and 25%, with differences under 50% off and 85% right in sign). RPBE met it. Trends between faces are barely tested. No measured case had a halogen, a precursor or a large ligand, or was on Mo or a silicide.", "A random 162 steps were searched again on PET-MAD alone, about three times as hard and from another seed. In rev-vdW-DF2 its top was over 0.1 eV lower (about 14% of a typical barrier) in 24, and that much higher in 11. Only 10 of the lower ones were converged saddles that lead to the products, and those were at most 0.5 eV lower.", "As a test of the program alone, VASP made r²SCAN+rVV10 single points on the same structures for 1099 steps of smaller fragments without spin. Its barriers differed from our DFT code's by a mean 0.004 eV (0.6% of their mean size), and by at most 0.03."], "outcome": "The top is a saddle that was converged on DFT's forces, with a negative curvature along its mode. DFT relaxations from its two sides gave the structures before and after it. Those could stop at 0.05 eV/Å, so either may be a shelf and no true minimum.", "top_above_the_reactants_eV": {"rev-vdW-DF2": 0.07, "r²SCAN+rVV10": 0.11, "optB88-vdW": 0.07, "RPBE": 0.09, "range": "0.04 eV, of values near zero (0.04 eV without RPBE)"}, "top_above_the_free_molecule_eV": {"rev-vdW-DF2": -3.36, "r²SCAN+rVV10": -3.74, "optB88-vdW": -3.34, "RPBE": -2.53, "range": "1.21 eV, 37% of their mean size (0.40 eV without RPBE)", "signs": "agree"}, "reaction_energy_eV": {"rev-vdW-DF2": -1.22, "r²SCAN+rVV10": -1.48, "optB88-vdW": -1.12, "RPBE": -1.3, "range": "0.36 eV, 28% of their mean size (0.36 eV without RPBE)", "signs": "agree"}, "rates": {"about": "By transition-state theory, at kT/h over the highest in free energy of the top and the two sides, with no tunnelling, diffusion or count of equivalent paths. Where two fragments meet, a constant is per site, and is to be multiplied by both coverages. The adsorbate's atoms vibrate harmonically on a rigid slab, with imaginary modes and those under 50 cm⁻¹ raised to that, which understates the entropy of what is loosely bound.", "°C": [200, 300, 400], "forward": {"rev-vdW-DF2_zero_point_change_to_the_top_eV": -0.01, "rev-vdW-DF2_prefactor_over_the_top_at_300_°C_per_s": "5.9e+12", "log10_rate_constant_per_s": {"rev-vdW-DF2": [12.1, 12.2, 12.3], "r²SCAN+rVV10": [11.7, 11.9, 12.0], "optB88-vdW": [12.2, 12.3, 12.4], "RPBE": [12.0, 12.1, 12.2], "range": [0.5, 0.4, 0.4], "range_without_RPBE": [0.5, 0.4, 0.4]}}, "backward": {"rev-vdW-DF2_zero_point_change_to_the_top_eV": 0.0, "rev-vdW-DF2_prefactor_over_the_top_at_300_°C_per_s": "1.1e+12", "log10_rate_constant_per_s": {"rev-vdW-DF2": [-1.7, 0.7, 2.4], "r²SCAN+rVV10": [-4.9, -1.9, 0.2], "optB88-vdW": [-0.6, 1.6, 3.2], "RPBE": [-2.6, -0.1, 1.7], "range": [4.3, 3.5, 3.0], "range_without_RPBE": [4.3, 3.5, 3.0]}}, "from_the_gas": {"about": "Of an ideal gas that is trapped at every collision, and then either leaves or takes this step, on 15 sites a nm².", "collisions_per_site_and_s_at_10_Pa": [8100.0, 7400.0, 6800.0], "log10_chance_per_collision": {"rev-vdW-DF2": [0.0, 0.0, 0.0], "r²SCAN+rVV10": [0.0, 0.0, 0.0], "optB88-vdW": [0.0, 0.0, 0.0], "RPBE": [0.0, 0.0, 0.0], "range": [0.0, 0.0, 0.0], "range_without_RPBE": [0.0, 0.0, 0.0]}}}, "in_rev-vdW-DF2": {"apart": {"SiCl2*": "Cl to 1 Mo (×2); Si to 4 Mo", "Cl*": "Cl to 3 Mo", "SiCl*": "Si to 7 Mo"}, "along_the_path": {"before": {"eV_against_the_top_on_the_structures_mesh": -0.07, "parting_Cl1–Si2_Å": 2.3, "bonded": "Cl to 1 Mo (×2); Si to 4 Mo"}, "top": {"eV_against_the_top_on_the_structures_mesh": 0.0, "parting_Cl1–Si2_Å": 2.75, "bonded": "Cl to 1 Mo (×2); Si to 3 Mo"}, "after": {"eV_against_the_top_on_the_structures_mesh": -2.37, "parting_Cl1–Si2_Å": 5.39, "bonded": "Cl to 1 Mo; Si to 7 Mo; Cl to 3 Mo"}}, "at_the_top": {"bonds_to_the_slab_Å": {"Cl1–Mo(s)": [2.38], "Si2–Mo(s)": [2.42, 2.54, 2.97], "Cl3–Mo(s)": [2.52]}, "own_bonds_Å": {"Si2–Cl3": 2.28}, "bader_charge_e": -0.83, "bader_charges_e": {"Cl1": -0.58, "Si2": 0.42, "Cl3": -0.66}, "work_function_eV": {"clean": 4.27, "with_it": 4.65}, "d_band_centre_of_the_bonded_atoms_when_clean_eV": -0.12, "largest_move_of_a_slab_atom_Å": 0.16, "wavenumbers_cm-1": "108i 38 61 70 117 197 256 277 346", "structure_Å": "Cl1 0.00 0.00 2.45; Si2 2.56 -0.32 1.50; Cl3 2.95 -2.31 2.53; Mo(s) -0.64 -0.04 0.15; Mo(s) 1.79 -0.54 -0.79; Mo(s) 2.66 -2.95 0.11; Mo(s) 3.59 1.53 0.10"}}, "notes": ["Past the top further bonds part, to give 2 Cl* + Si*, so the path doesn't end at the equation's products, and any backward rate follows only from detailed balance.", "No barrier was sought between the gas and its adsorbed state."], "run_times": ["a search for a fragment's poses with the learned potential PET-MAD (87 atoms): 747 s on 16 vCPUs (Intel Xeon).", "a search for a step's saddles with the learned potential PET-MAD (87 atoms): 493 s on 16 vCPUs (AMD EPYC).", "rev-vdW-DF2 search for a saddle and its ends in our DFT code, with the learned potential PET-MAD choosing the steps (87 atoms): 2,727 s on 16 vCPUs (Intel Xeon).", "rev-vdW-DF2 relaxation of a slab in our DFT code (84 atoms): 71 s on 16 vCPUs (Intel Xeon).", "rev-vdW-DF2 single point on a slab in our DFT code, with a search for lower electronic states, 3 runs (84 to 87 atoms): 55 to 929 s each on 16 vCPUs (AMD EPYC, Intel Xeon).", "r²SCAN+rVV10 single point on a slab in our DFT code, with a search for lower electronic states, 2 runs (84 to 87 atoms): 183 to 237 s each on 16 vCPUs (AMD EPYC).", "optB88-vdW single point on a slab in our DFT code, with a search for lower electronic states, 2 runs (84 to 87 atoms): 81 to 261 s each on 16 vCPUs (Intel Xeon).", "RPBE single point on a slab in our DFT code, with a search for lower electronic states, 2 runs (84 to 87 atoms): 55 to 168 s each on 16 vCPUs (AMD EPYC, Intel Xeon).", "searches for saddles and their ends with a learned potential, and not DFT (87 atoms): 43 s on one shared H100.", "rev-vdW-DF2 force constants of an adsorbate by finite differences in our DFT code (87 atoms): 315 s on 16 vCPUs (AMD EPYC)."]}